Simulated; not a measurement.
{"title": "On bare CaO(100), one Ca atom takes 2 Cl and then 2 py", "sort": "ligand addition", "process": "A model of a step in thermal atomic layer etching. Materials and reagents are varied systematically, so this pair needn't be a known or workable etch.", "surface": "bare CaO(100). The reacting atom is one of the top Ca atoms, chosen for its low coordination. It starts with 5 O as neighbours.", "notation": "Each energy is that of its equation's right side less the left, so it's negative where energy is released. What isn't in square brackets is a gas. py is pyridine.", "series": [{"series": "On oxides, a metal atom takes 2 Cl and then 2 py", "what_changes": "the surface", "here": "bare CaO(100)"}, {"series": "On the (100) face of a rock-salt oxide, a metal atom takes 2 Cl and then 2 py", "what_changes": "the compound", "here": "CaO"}, {"series": "On bare CaO(100), one Ca atom takes 2 Cl and then 2 of a neutral base", "what_changes": "the ligand", "here": "py"}, {"series": "On bare CaO(100), one Ca atom takes 2 Cl and then one py after another", "what_changes": "their number", "here": 2}], "method": {"slab": "The slab was cut from the crystal, at r²SCAN+rVV10's lattice, as a stoichiometric and nonpolar one whose ending the learned potential PET-MAD chose. Both its sides were relaxed in r²SCAN+rVV10 before its lowest atoms were held. For this record DFT relaxed all but the 24 held atoms of the slab's 96 (Ca₄₈O₄₈), in a periodic cell of 12.19 by 12.19 Å at 67° (1.37 nm²) that is 27.5 Å high.", "dft": "Plane-wave PAW DFT in our DFT code, with a cutoff of 570 eV (around which the plane waves fade out), the Γ point alone, Gaussian smearing of 0.02 eV and a dipole correction. Each gas is one molecule in a box, at the same cutoff. Structures were converged on r²SCAN+rVV10's own forces, to 0.03 eV/Å unless a doubt says otherwise, by our optimiser, in which a learned potential only chooses the next point. Each energy is then a single point with a search for lower electronic states, magnetic ones included. The values in HSE06-D3(BJ), rev-vdW-DF2, RPBE and ωB97M-V are such single points on r²SCAN+rVV10's structures, and not those methods' own minima or saddles. RPBE has no dispersion term, so can put a state that dispersion binds, as it does a large adsorbed molecule, far too high.", "search": "Each changed surface was searched with the potential PET-MAD-S 1.6, learned from r²SCAN without spin, with D3(BJ) added, in 480 to 768 relaxations from random starts, short hot dynamics, ligands placed anew, hops of anions and hops of protons. Only forms in which every ligand is whole and bonded to the reacting atom, and no other metal atom has moved by over 1.6 Å, were counted. Those counts include a deeper search, from new starts and with more moves of anions, for the surface with 2 Cl and 1 py on its Ca atom and 2 H on its O atoms, the surface with 2 Cl and 2 py on its Ca atom and 2 H on its O atoms and the surface without its Ca atom and with 2 H in its place. Some of its starts had the Cl and OH where other ligands' searches had put them. The vacancy was also searched without the limit on moves, which gained 0.1 eV at most. Molecules' shapes and spins were searched with the learned potential OrbMol-v2. DFT relaxed the lowest one or few of each, and its own lowest is given. A lower form may exist.", "crystal": "The bulk crystal is CaO in the space group Fm-3m, relaxed in r²SCAN+rVV10, with a 8×8×8 mesh of k-points."}, "known_errors": ["This sort of step hasn't been checked against measurements on surfaces.", "A search with twice the effort and another seed led DFT to a form of one of the changed surfaces over 0.1 eV lower in 11 of 46 repeated cases (by up to 1.33 eV). Those repeats were made without any deeper search. On halides, slabs with 1.5 to 2.1 times the atoms changed 12 cases' energies by 0.076 eV on average (2.1% of their mean size), and by at most 0.22. VASP, on the same structures and where it found the same total moments, changed 26 cases' energies by 0.035 eV on average (1.3% of their mean size), and by at most 0.18. A finer k-mesh changed 24 cases' energies by 0.007 eV on average (0.2% of their mean size), and by at most 0.08.", "With two or more ligands on the atom, one search alone can miss a far lower form. ", "Molecules and crystals passed our check of the changes between like cases, against measured or tabulated enthalpies, which include the vibrations that these energies lack. r²SCAN+rVV10's mean errors, with their shares of the enthalpies' mean size, were 0.17 eV (5%) for 19 sublimations of halides, 0.10 eV (9%) for 13 gaseous dimers and adducts, 0.31 eV (33%) for 9 gas reactions that each exchange two to four F for Cl (half of it from InF₃ alone) and 0.33 eV (35%) for 4 reactions that form gaseous acetylacetonates. In the first two groups its values mostly lie above the enthalpies. On r²SCAN+rVV10's structures the four shares were 4, 8, 50 and 52% in HSE06-D3(BJ); 11, 10, 39 and 46% in rev-vdW-DF2; 43, 42, 41 and 53% in RPBE; 4, 5, 35 and 24% in ωB97M-V.", "Energies are electronic ones, extrapolated to no smearing, with no zero-point, thermal or entropy terms and no spin–orbit coupling. They hold for this slab and coverage, and the slab's size wasn't varied for this case.", "These are differences between minima. No barrier was calculated, nor any decomposition of the ligands, and each gas is the one written molecule, though some would condense or form larger ones."], "doubts": ["Some of these results are doubtful; see the notes after them."], "values": [{"quantity": "energy to take up the last ligand", "definition": "[the surface with 2 Cl and 1 py on its Ca atom and 2 H on its O atoms] + pyridine → [the surface with 2 Cl and 2 py on its Ca atom and 2 H on its O atoms]", "eV": {"r²SCAN+rVV10": -0.08, "HSE06-D3(BJ)": -0.15, "rev-vdW-DF2": -0.07, "RPBE": 0.58, "ωB97M-V": -0.13}, "agreement": "The 4 methods with dispersion agree on the sign, and span 0.08 eV. RPBE, without dispersion, has the opposite sign to r²SCAN+rVV10."}, {"quantity": "energy for the atom to leave with its ligands", "definition": "[the surface with 2 Cl and 2 py on its Ca atom and 2 H on its O atoms] → [the surface without its Ca atom and with 2 H in its place] + CaCl₂(py)₂", "eV": {"r²SCAN+rVV10": 3.17, "HSE06-D3(BJ)": 3.72, "rev-vdW-DF2": 2.77, "RPBE": 0.82, "ωB97M-V": 3.24}, "agreement": "The 4 methods with dispersion agree on the sign, and span 0.95 eV, or 30% of r²SCAN+rVV10's value. RPBE, without dispersion, has the same sign as r²SCAN+rVV10."}, {"quantity": "energy of the whole removal from this site", "definition": "[the starting surface] + 2 HCl + 2 pyridine → [the surface without its Ca atom and with 2 H in its place] + CaCl₂(py)₂", "eV": {"r²SCAN+rVV10": -2.25, "HSE06-D3(BJ)": -2.1, "rev-vdW-DF2": -2.05, "RPBE": -2.08, "ωB97M-V": -2.2}, "agreement": "The 4 methods with dispersion agree on the sign, and span 0.20 eV, or 9% of r²SCAN+rVV10's value. RPBE, without dispersion, has the same sign as r²SCAN+rVV10."}, {"quantity": "energy of the whole removal from the bulk crystal", "definition": "[one Ca atom's share of the bulk crystal] + 2 HCl + 2 pyridine → CaCl₂(py)₂ + H₂O", "eV": {"r²SCAN+rVV10": -1.45, "HSE06-D3(BJ)": -1.37, "rev-vdW-DF2": -1.38, "RPBE": -1.7, "ωB97M-V": -1.49}, "agreement": "The 4 methods with dispersion agree on the sign, and span 0.12 eV, or 8% of r²SCAN+rVV10's value. RPBE, without dispersion, has the same sign as r²SCAN+rVV10."}], "notes": ["In the search for the surface with 2 Cl and 1 py on its Ca atom and 2 H on its O atoms, the learned potential met a form 0.26 eV below its own lowest, in which a ligand was no longer bonded to the reacting atom, and which DFT didn't calculate. That form was passed over, so the state may be metastable.", "In the search for the surface with 2 Cl and 2 py on its Ca atom and 2 H on its O atoms, the learned potential met a form 0.95 eV below its own lowest, in which a ligand was no longer bonded to the reacting atom, and which DFT didn't calculate. That form was passed over, so the state may be metastable.", "With 2 Cl and 2 py, the Ca atom has moved 3.2 Å from its site, and is already partly removed."], "states": {"about": "All of these are r²SCAN+rVV10's, unless a key names another method. An atom's number is its place in the cell, and a bonded neighbour is any atom within about 1.3 times the sum of the covalent radii. A slab's gap and edges are those of the whole thin slab at its k-points, surface states and underside included, so they aren't the material's own. Where a molecule has no bound empty level, its LUMO is a state of its box. The dipole is the whole cell's, and is positive where its positive end is on top. Numbers differ from state to state. Positions are those of the reacting atom, its ligands and their bonded neighbours, or of the atoms around a vacancy, with the vacuum along +z.", "each": [{"state": "the starting surface", "formula": "Ca₄₈O₄₈", "bonded_neighbours_Å": {"Ca41": "O55 2.35, O77 2.39, O81 2.39, O76 2.39, O79 2.39"}, "bonds_that_tie_it_to_the_surface_Å": {"Ca41": [2.35, 2.39, 2.39, 2.39, 2.39]}, "bader_charges_e": {"Ca41": 1.54}, "gap_eV": {"r²SCAN+rVV10": 3.33, "HSE06-D3(BJ)": 4.01}, "band_edges_from_the_vacuum_eV": {"r²SCAN+rVV10": {"highest_filled": -4.25, "lowest_empty": -0.92}, "HSE06-D3(BJ)": {"highest_filled": -4.85, "lowest_empty": -0.83}}, "dipole_e_Å": 0.01, "positions_Å": "Ca41 8.44 5.63 13.12; O55 8.44 5.63 10.77; O76 10.78 5.16 13.09; O77 8.91 7.97 13.09; O79 7.97 3.28 13.09; O81 6.09 6.09 13.09"}, {"state": "the surface with 2 Cl and 1 py on its Ca atom and 2 H on its O atoms", "formula": "Ca₄₈C₅H₇NO₄₈Cl₂", "other_starts_relaxed_by_dft_lie_higher_by_eV": [0.01], "bonded_neighbours_Å": {"Ca41": "O79 2.29, O81 2.29, O76 2.80, O77 2.81, N101 2.76, Cl99 3.00, Cl97 3.00", "H98": "O77 0.98, Ca44 2.52", "H100": "O76 0.98, Ca42 2.52"}, "bonds_that_tie_it_to_the_surface_Å": {"Ca41": [2.29, 2.29, 2.8, 2.81]}, "ligands'_bonds_to_metal_atoms_Å": ["Cl: Cl97–Ca41 3.00, Cl97–Ca44 2.83", "Cl: Cl99–Ca41 3.00, Cl99–Ca42 2.83", "py: N101–Ca41 2.76, N101–Ca46 2.65"], "rise_from_its_starting_place_Å": 0.63, "bader_charges_e": {"Ca41": 1.58, "Cl97": -0.82, "Cl99": -0.82, "N101": -1.33, "sum over the ligands": -1.64}, "gap_eV": {"r²SCAN+rVV10": 2.79, "HSE06-D3(BJ)": 3.85}, "dipole_e_Å": -0.57}, {"state": "the surface with 2 Cl and 2 py on its Ca atom and 2 H on its O atoms", "formula": "Ca₄₈C₁₀H₁₂N₂O₄₈Cl₂", "other_starts_relaxed_by_dft_lie_higher_by_eV": [0.1], "bonded_neighbours_Å": {"Ca41": "O77 2.16, N101 2.54, N112 2.63, Cl100 2.64, Cl99 2.66", "H97": "O76 0.97", "H98": "O81 0.97"}, "bonds_that_tie_it_to_the_surface_Å": {"Ca41": [2.16]}, "ligands'_bonds_to_metal_atoms_Å": ["Cl: Cl99–Ca40 2.83, Cl99–Ca41 2.66", "Cl: Cl100–Ca41 2.64, Cl100–Ca44 2.83", "py: N101–Ca41 2.54", "py: N112–Ca39 2.87, N112–Ca41 2.63"], "rise_from_its_starting_place_Å": 2.38, "bader_charges_e": {"Ca41": 1.55, "Cl99": -0.83, "Cl100": -0.83, "N101": -1.32, "N112": -1.34, "sum over the ligands": -1.71}, "gap_eV": {"r²SCAN+rVV10": 1.9, "HSE06-D3(BJ)": 2.91}, "band_edges_from_the_vacuum_eV": {"r²SCAN+rVV10": {"highest_filled": -4.32, "lowest_empty": -2.42}, "HSE06-D3(BJ)": {"highest_filled": -4.94, "lowest_empty": -2.03}}, "dipole_e_Å": -0.03, "positions_Å": "Ca39 9.40 10.38 13.15; Ca40 11.37 7.59 13.20; Ca41 8.85 7.75 15.50; Ca44 6.48 8.56 13.19; O76 10.85 5.14 13.14; O77 8.92 8.09 13.37; O81 6.03 6.09 13.12; H97 9.93 5.36 13.33; H98 6.97 5.94 13.31; Cl99 11.43 7.38 16.02; Cl100 6.29 8.20 15.99; N101 8.50 5.27 15.95; C102 7.27 4.76 16.04; C103 7.03 3.40 16.23; C104 8.11 2.54 16.33; C105 9.39 3.07 16.26; C106 9.54 4.43 16.06; H107 6.46 5.47 15.96; H108 6.01 3.03 16.29; H109 7.96 1.47 16.47; H110 10.27 2.43 16.35; H111 10.52 4.89 16.00; N112 9.18 10.31 16.02; C113 10.25 10.60 16.78; C114 10.27 11.67 17.67; C115 9.16 12.50 17.74; C116 8.06 12.22 16.93; C117 8.11 11.12 16.10; H118 11.09 9.92 16.69; H119 11.14 11.84 18.28; H120 9.14 13.34 18.42; H121 7.17 12.84 16.96; H122 7.28 10.86 15.45"}, {"state": "pyridine", "formula": "C₅H₅N", "bader_charges_e": {"N1": -1.24}}, {"state": "the surface without its Ca atom and with 2 H in its place", "formula": "Ca₄₇H₂O₄₈", "other_starts_relaxed_by_dft_lie_higher_by_eV": [0.13, 0.38], "bonded_neighbours_Å": {"H96": "O75 0.97", "H97": "O80 0.97", "O75": "H96 0.97, Ca38 2.39, Ca21 2.46, Ca40 2.49, Ca41 2.49", "O80": "H97 0.97, Ca44 2.39, Ca30 2.46, Ca45 2.49, Ca43 2.49", "O54": "Ca22 2.27, Ca30 2.33, Ca21 2.33, Ca20 2.35, Ca24 2.35", "O76": "Ca39 2.24, Ca20 2.30, Ca43 2.32, Ca40 2.32", "O78": "Ca42 2.24, Ca24 2.30, Ca41 2.32, Ca45 2.32"}, "gap_eV": {"r²SCAN+rVV10": 3.33, "HSE06-D3(BJ)": 4.01}, "dipole_e_Å": 0.01, "positions_Å": "O54 8.44 5.63 10.60; O75 10.83 5.14 13.19; O76 8.94 8.16 13.10; O78 7.93 3.09 13.10; O80 6.04 6.11 13.19; H96 9.90 5.32 13.38; H97 6.97 5.93 13.38"}, {"state": "CaCl₂(py)₂", "formula": "CaC₁₀H₁₀N₂Cl₂", "bonded_neighbours_Å": {"Ca1": "N4 2.44, N15 2.44, Cl2 2.54, Cl3 2.54"}, "bader_charges_e": {"Ca1": 1.59, "Cl2": -0.83, "Cl3": -0.83, "N4": -1.34, "N15": -1.34}, "homo_lumo_gap_eV": {"r²SCAN+rVV10": 3.69, "HSE06-D3(BJ)": 4.69}, "positions_Å": "Ca1 11.39 8.23 7.42; Cl2 13.13 9.88 6.56; Cl3 10.07 6.08 7.64; N4 9.47 9.71 7.17; C5 9.63 11.01 6.86; C6 8.56 11.88 6.74; C7 7.28 11.40 6.94; C8 7.10 10.06 7.26; C9 8.22 9.25 7.36; H10 10.66 11.33 6.71; H11 8.74 12.92 6.48; H12 6.42 12.06 6.85; H13 6.12 9.64 7.41; H14 8.14 8.19 7.60; N15 11.98 8.43 9.78; C16 12.84 9.37 10.20; C17 13.18 9.53 11.53; C18 12.61 8.68 12.47; C19 11.72 7.70 12.05; C20 11.43 7.61 10.69; H21 13.26 10.00 9.42; H22 13.88 10.30 11.82; H23 12.86 8.78 13.52; H24 11.26 7.02 12.74; H25 10.75 6.86 10.30"}, {"state": "HCl", "formula": "HCl", "bonded_neighbours_Å": {"H1": "Cl2 1.28"}, "bader_charges_e": {"H1": 0.29, "Cl2": -0.29}}, {"state": "H₂O", "formula": "H₂O", "bonded_neighbours_Å": {"H1": "O2 0.96"}, "bader_charges_e": {"H1": 0.57, "O2": -1.14}}]}, "notes_on_the_results": {"doubts": ["In the surface with 2 Cl and 2 py on its Ca atom and 2 H on its O atoms the ligands come within 2.5 Å of their periodic images, so its energy is that of a crowded layer."]}, "run_times": ["r²SCAN+rVV10 relaxation in our DFT code, with the learned potential PET-MAD choosing the steps, 14 runs (96 to 122 atoms): 32 to 185 s each on 16 vCPUs (AMD EPYC, Intel Xeon Platinum 8375C).", "r²SCAN+rVV10 single point in our DFT code, with a search for lower electronic states, 14 runs (96 to 122 atoms): 50 to 169 s each on 16 vCPUs (AMD EPYC, Intel Xeon).", "search for low forms with the learned potential PET-MAD and D3(BJ), 20 runs (97 to 124 atoms): 563 to 3,334 s each on 16 vCPUs (AMD EPYC, Intel Xeon).", "search for low forms with the learned potential PET-MAD and D3(BJ) (96 atoms): 1,881 s on 32 vCPUs (AMD EPYC).", "rev-vdW-DF2 single point in our DFT code, with a search for lower electronic states, 5 runs (96 to 122 atoms): 40 to 70 s each on 16 vCPUs (AMD EPYC).", "RPBE single point in our DFT code, with a search for lower electronic states, 5 runs (96 to 122 atoms): 28 to 95 s each on 16 vCPUs (AMD EPYC, Intel Xeon).", "HSE06-D3(BJ) single point in our DFT code, with a search for lower electronic states, 3 runs (96 to 97 atoms): 18 to 23 s each on one H200.", "ωB97M-V single point in our DFT code, with a search for lower electronic states, 2 runs (96 to 97 atoms): 26 s each on one H200.", "HSE06-D3(BJ) single point in our DFT code, with a search for lower electronic states, 2 runs (111 to 122 atoms): 20 to 23 s each on one H100.", "ωB97M-V single point in our DFT code, with a search for lower electronic states, 3 runs (97 to 122 atoms): 29 to 32 s each on one H100.", "search for a molecule's low forms with the learned potential OrbMol-v2, 4 runs (2 to 25 atoms): 8 to 122 s each on 8 vCPUs (AMD EPYC, Intel Xeon).", "r²SCAN+rVV10 relaxation of a molecule in our DFT code, with the learned potential OrbMol-v2 choosing the steps, 4 runs (2 to 25 atoms): 13 to 208 s each on 16 vCPUs (AMD EPYC, Intel Xeon).", "r²SCAN+rVV10 single point of a molecule in our DFT code, with a search for lower electronic states, 3 runs (2 to 11 atoms): 32 to 74 s each on 8 vCPUs (AMD EPYC).", "rev-vdW-DF2 single point of a molecule in our DFT code, with a search for lower electronic states, 3 runs (2 to 11 atoms): 18 to 30 s each on 8 vCPUs (AMD EPYC).", "RPBE single point of a molecule in our DFT code, with a search for lower electronic states, 3 runs (2 to 11 atoms): 9 to 16 s each on 8 vCPUs (AMD EPYC).", "HSE06-D3(BJ) single point of a molecule in our DFT code, with a search for lower electronic states, 3 runs (2 to 11 atoms): 17 to 37 s each on 8 vCPUs (AMD EPYC).", "ωB97M-V single point of a molecule in our DFT code, with a search for lower electronic states, 3 runs (2 to 11 atoms): 60 to 92 s each on 8 vCPUs (AMD EPYC).", "r²SCAN+rVV10 single point of a molecule in our DFT code, with a search for lower electronic states (25 atoms): 189 s on 16 vCPUs (AMD EPYC 9755).", "rev-vdW-DF2 single point of a molecule in our DFT code, with a search for lower electronic states (25 atoms): 59 s on 16 vCPUs (Intel Xeon 6975P-C).", "RPBE single point of a molecule in our DFT code, with a search for lower electronic states (25 atoms): 24 s on 16 vCPUs (AMD EPYC).", "HSE06-D3(BJ) single point of a molecule in our DFT code, with a search for lower electronic states (25 atoms): 13 s on one H100.", "ωB97M-V single point of a molecule in our DFT code, with a search for lower electronic states (25 atoms): 24 s on one H100.", "r²SCAN+rVV10 single point of the bulk crystal in our DFT code, with a search for lower electronic states (2 atoms): 4 s on 16 vCPUs (AMD EPYC).", "rev-vdW-DF2 single point of the bulk crystal in our DFT code, with a search for lower electronic states (2 atoms): 3 s on 16 vCPUs (AMD EPYC).", "RPBE single point of the bulk crystal in our DFT code, with a search for lower electronic states (2 atoms): 3 s on 16 vCPUs (AMD EPYC).", "HSE06-D3(BJ) single point of the bulk crystal in our DFT code, with a search for lower electronic states (2 atoms): 15 s on one H200.", "ωB97M-V single point of the bulk crystal in our DFT code, with a search for lower electronic states (2 atoms): 13 s on one H200."]}